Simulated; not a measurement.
{"formula": "Ti2CoIr9", "space_group": "P4/mmm", "property": "Mössbauer parameters", "of": {"nucleus": "193Ir"}, "method": {"name": "r²SCAN", "program": "dft", "known_error": "These runs use the DFT code's usual PAW data, as the ground state did."}, "notes": ["The hyperfine field rests on the calculated magnetic order, leaves out its orbital and dipolar parts, which can be as large, and isn't given as a value. It has hardly been tested at this nucleus, and may be several times off.", "Spin–orbit coupling is left out, which can move the gradients at and beside Ir. In our tests it moved some heavy elements' by next to nothing, and Bi's in Bi₂Se₃ by over half.", "The gradients are those of the magnetic state, whose order, uneven filling of the orbitals or slight distortion can give a site a gradient or an asymmetry that the structure's symmetry forbids.", "The remaining notes are on the crystal's structure and ground state.", "r²SCAN puts the magnetic metals Cr, Fe and Co too low in energy beside many of their compounds, so one that has been made can seem unstable, most of all where that element is among its competing phases.", "r²SCAN can give a metal moments that are too large, or that the real one lacks, and can choose the wrong order."], "caution": "Some of these results are doubtful; see the notes after them.", "values": {"sites": {"Ir1": {"isomer_shift_mm_per_s": 0.43, "quadrupole_splitting_mm_per_s": -0.49, "Vzz_1e21_V_per_m2": -3.19, "asymmetry": 0, "Vzz_axis": "along c", "contact_hyperfine_field_T": null}, "Ir2": {"isomer_shift_mm_per_s": 0.76, "quadrupole_splitting_mm_per_s": -0.76, "Vzz_1e21_V_per_m2": -4.65, "asymmetry": 0.58, "Vzz_axis": "at right angles to c", "contact_hyperfine_field_T": null}, "Ir3": {"isomer_shift_mm_per_s": 0.74, "quadrupole_splitting_mm_per_s": -1.05, "Vzz_1e21_V_per_m2": -6.84, "asymmetry": 0, "Vzz_axis": "along c", "contact_hyperfine_field_T": null}, "Ir4": {"isomer_shift_mm_per_s": 0.55, "quadrupole_splitting_mm_per_s": -0.87, "Vzz_1e21_V_per_m2": -5.65, "asymmetry": 0.07, "Vzz_axis": "at right angles to c", "contact_hyperfine_field_T": null}}, "mean_isomer_shift_mm_per_s": 0.63}, "structure": {"cell": {"a": 3.83, "c": 11.492}, "sites": [["Ti", "2g", 0, 0, 0.3319], ["Co", "1a", 0, 0, 0], ["Ir", "1c", 0.5, 0.5, 0], ["Ir", "2e", 0, 0.5, 0.5], ["Ir", "2h", 0.5, 0.5, 0.3322], ["Ir", "4i", 0, 0.5, 0.1632]], "relaxed_in": "r²SCAN", "starting_structure": "a calculated one from the Alexandria database"}, "ground_state": {"method": "r²SCAN", "program": "dft", "energy_above_hull_meV_per_atom": 27, "magnetic_order": "antiferromagnetic"}, "notes_on_the_results": {"notes": ["The parameters are for atoms at rest. Velocities are for the γ ray of 73 keV. The splitting has the sign of eQVzz, for the ground level's tabulated quadrupole moment Q of +751 mb (Stone, IAEA, INDC(NDS)-0833, 2021). A site's number counts its element's sites in the structure's order.", "At Ir1, a coarser mesh of k-points changes the quadrupole splitting by 0.07 mm/s.", "At Ir1 the calculation gives a contact hyperfine field of zero.", "At Ir2, a coarser mesh of k-points changes the quadrupole splitting by 0.05 mm/s.", "At Ir2 the calculation gives a contact hyperfine field of zero.", "At Ir3 the calculation gives a contact hyperfine field of zero.", "At Ir4 the calculation gives a contact hyperfine field of zero.", "By Löwdin's projections in the DFT code, Ir2's d orbitals hold 7.91 electrons, and dxy + dx²−y² − (dxz + dyz)/2 − dz² is +0.08, with z along the axis of Vzz; Ir3's d orbitals hold 7.92 electrons, and dxy + dx²−y² − (dxz + dyz)/2 − dz² is +0.08, with z along the axis of Vzz; Ir4's d orbitals hold 7.93 electrons, and dxy + dx²−y² − (dxz + dyz)/2 − dz² is +0.07, with z along the axis of Vzz. These counts move charge from anions to cations, so they compare only between sites with like neighbours, and to about 0.03 electron. A positive imbalance makes Vzz more positive, but uneven p orbitals, which aren't counted, often outweigh it.", "The isomer shift is against Ir metal, from the density at the nucleus by a straight line that is fitted to the measured shifts of 7 sites. So few sites make the known error itself unsure, and five of them are complex ions, which we calculated in salts of our own choice."]}, "run_times": {"this_property": ["r²SCAN single point with electric field gradients (24 atoms, 576 k-points, spin-polarised): 2.2 min on 16 vCPUs (Intel Xeon).", "r²SCAN single point with electric field gradients on a coarser k-mesh as a check (24 atoms, 243 k-points, spin-polarised): 1.8 min on 16 vCPUs (Intel Xeon).", "r²SCAN single point (24 atoms, 243 k-points, spin-polarised): 48 s on 16 vCPUs (AMD EPYC).", "Together these used 77 vCPU-minutes."]}}